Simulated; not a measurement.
{"formula": "BaSi4O9", "space_group": "P-6c2", "property": "point defect", "of": {"defect": "interstitial O"}, "method": {"name": "r²SCAN supercell at one k-point, searched from several starting structures in PBEsol, corrected for its size, and set against HSE06's band edges", "program": "VASP 6.6.1, with our DFT code for the band edges and the permittivity, and pydefect 0.10.1 for the correction", "known_error": "This sort of defect wasn't checked systematically, but donors' levels deeper than 0.1 eV were 0.4 eV from measured ones on average, and anion vacancies' 0.6 eV; formation energies were 0.5 eV off for Schottky and Frenkel pairs, nearly all in halides, and a like calculation of neutral oxygen vacancies was 0.8 eV off."}, "notes": ["Charges from +2 to −2 were calculated, in a supercell of 84 atoms whose images lie 11.3 Å apart. There, at one mean-value k-point, away from Γ, VASP relaxed 23 defect structures with PBEsol, and then, with r²SCAN, the best at each charge that the defect held. A relaxation stops, often at its first step in the second functional, once it is predicted to gain under 4 meV more in the first or 8 meV in the second, and that gain is counted. One that runs out of steps may have up to 50 meV left. The size correction (after Kumagai and Oba) uses a static permittivity of 7.6 to 8.3 by axis.", "Each charge's spin was chosen in PBEsol, at a k-point that splits degenerate levels, so a higher one may be the true one. Only its likeliest places were calculated, so a lower one may have been missed. Only the nearest neighbours are listed, so longer bonds may be left out.", "The remaining notes are on the crystal's structure and ground state.", "The gap in r²SCAN is typically 20 to 30% too narrow, by our tests."], "caution": "Some of these results are doubtful; see the notes after them.", "values": {"stable_charges": null, "transition_levels": null, "formation_energy_with_fermi_level_at_valence_band_top_eV": null, "formation_energy_with_fermi_level_in_mid_gap_eV": null}, "structure": {"cell": {"a": 6.511, "c": 9.376}, "sites": [["Ba", "2a", 0, 0, 0], ["Si", "2c", "1/3", "2/3", 0], ["Si", "6k", 0.4544, 0.0328, 0.25], ["O", "6k", 0.4024, 0.2567, 0.25], ["O", "12l", 0.1102, 0.4395, 0.107]], "relaxed_in": "r²SCAN", "starting_structure": "a calculated one from the Materials Project"}, "ground_state": {"method": "r²SCAN", "program": "our DFT code", "energy_above_hull_meV_per_atom": 9, "magnetic_order": "none"}, "notes_on_the_results": {"notes": ["The band edges are HSE06's, by our DFT code, 6.2 eV apart. Aligned by the mean electrostatic potential, HSE06's valence-band top lies 0.87 eV below r²SCAN's, and its conduction-band bottom 0.32 eV above r²SCAN's, whose gap is 5.00 eV with the supercell's settings. Unless it is said below, a deep level stays put while those edges move, so its depth changes by that edge's shift.", "The defect's levels aren't settled, since at a charge of −1 a run didn't finish or didn't settle.", "The study goes on without counting those runs of the defect, so none of the numbers below is settled. As the Fermi level rises through the gap, the defect's charge goes from +1 to 0, then −1, then −2. (+1/0) lies 1.14 eV above the valence-band top and 5.05 eV below the conduction-band bottom. (0/−1) lies 2.62 eV above the valence-band top and 3.56 eV below the conduction-band bottom. (−1/−2) lies 2.67 eV above the valence-band top and 3.52 eV below the conduction-band bottom.", "At a charge of −2, it has 3 Si at 1.85 Å. At a charge of −1, with one unpaired electron and 72% of the atoms' spin on one O, it has 1 Si at 1.77 Å and 1 O at 2.14 Å. At a charge of 0, it has 1 O at 1.53 Å and 1 Si at 1.84 Å. At a charge of +1, with one unpaired electron and 69% of the atoms' spin on one O, it has 1 O at 1.39 Å.", "Formation energy, not settled: 2.44 eV with the Fermi level in mid-gap (2.20 eV at the valence-band top and −3.75 eV at the conduction-band bottom), under the conditions of growth that favour the defect most, with a chemical potential, counted from the element at 0 K, of −1.10 eV for O, in equilibrium with O₂ gas at 1000 K and 1 bar. Under the conditions that favour it least, it costs 3.43 eV more. Where the energy is below zero, the defect would form until it had moved the Fermi level. These energies put the crystal 9 meV per atom above its competing phases of other formulas, which is within the functional's error, so it is taken as level with them, which narrows the chemical potentials' range or fixes them.", "At a charge of −1 the defect can capture an electron from the conduction-band bottom, which frees 3.52 eV. Its luminescence isn't settled, since its levels aren't, so these numbers are only for information. The atoms then move, by 6.5 amu^½ Å in mass-weighted distance, and give 2.97 eV to phonons, so the emission peaks at 0.55 eV. Of that relaxation, 0.52 eV is the correction for the cell's size, mostly for the ions' polarisation beyond it. The motion and its forces are only those within the cell. By the forces that set off that motion, the phonons' mean energy is 58 meV, and so the Huang–Rhys factor is 52. That makes the band 0.98 eV wide at half its height in the cold, and 1.09 eV at 300 K. The two states' parabolas cross 0.03 eV up, which is the classical barrier to capture without light. Any error in HSE06's gap passes into these energies.", "At a charge of −1 at least one starting structure didn't settle, or rearranged the whole cell, and is left out."]}, "run_times": {"this_property": ["Our DFT code, r²SCAN single point (28 atoms, 48 k-points): 16 s on 4 vCPUs (Intel Xeon 6975P-C).", "Our DFT code, HSE06 single point with band energies (28 atoms, 18 k-points, bands at 2 k-points): 70 s on 16 vCPUs (AMD EPYC).", "Our DFT code, r²SCAN single point with band energies (28 atoms, 75 k-points, bands at 4 k-points): 17 s on 4 vCPUs (AMD EPYC).", "Our DFT code, r²SCAN DFPT Γ-point phonons, permittivity and Born charges with their ground state (28 atoms, 48 k-points, further k-points of its own for the field's response): 5 s on one H100 GPU.", "pydefect, finite-size charge corrections, 21 runs: 2 to 3 s each on 4 vCPUs, summing to 44 s.", "Its runs, timed or not, include those on the perfect crystal, and any on an element, but not those behind its hull of competing phases."]}}